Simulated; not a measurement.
{"formula": "ErVO4", "space_group": "I4_1/amd", "property": "lattice thermal conductivity", "of": {"temperature_K": 600}, "method": {"name": "the phonons' Boltzmann equation with three-phonon, four-phonon and isotope scattering, and wave-like tunnelling between branches, on forces from r²SCAN", "program": "Our DFT code, phono3py 4.13 and FourPhonon 1.3, with our own scripts for the force constants", "known_error": "In our test of r²SCAN near 300 K on 7 crystals with such strongly damped phonons, it was typically a factor of 1.4 from the measured value, and mostly too low."}, "notes": ["The conductivity is a mean over directions, for the perfect lattice as it is at 0 K, whether or not that survives to this temperature.", "The force constants were fitted to the forces in 76 randomly displaced supercells, with Born charges found by perturbation theory in our DFT code with r²SCAN.", "The strongest bonds set the cubic forces' share, which says little of a loosely held atom.", "The carriers' medians are weighted by the heat that each mode carries, and that of the free path needn't be the product of the other two. These medians follow whichever modes still carry the heat, so more scattering can raise them.", "Branches are counted from the lowest at each wavevector.", "The phonons' mesh has 686 wavevectors, and a listed mode's share of the heat is that of all its equivalent wavevectors together. The modes nearest Γ also stand for the longer waves that the mesh misses, so their shares, and those of the lowest frequencies, depend on the mesh.", "Tunnelling between branches is in the conductivity, and is left out of the shares of the heat and of the medians.", "The 4f levels of Er, which scatter phonons and hold heat in a real crystal, are left out.", "Wavevectors q are in the reciprocal axes of the conventional cell.", "Our tests of these vibrations against measurement had no crystal with a partly filled 4f shell in the core.", "The remaining notes are on the crystal's structure and ground state.", "Er is calculated as trivalent, with its 4f electrons held in the core, so their moment and levels are left out. Its PAW file is pslibrary's, regenerated with an added f projector that was set by agreement with VASP.", "The gap in r²SCAN is usually too narrow, but the 4f levels that are left out, above all Pr's and Tb's, can really lie inside a wide gap, and make the real one narrower still."], "caution": "Some of these results are doubtful; see the notes after them.", "values": {"conductivity_W_per_m_K": 4.0, "conductivity_by_axis_W_per_m_K": {"a": 3.6, "b": 3.6, "c": 4.6}, "isotopically_pure_conductivity_W_per_m_K": 4.0, "conductivity_in_100_nm_grains_W_per_m_K": 3.2, "conductivity_by_axis_within_one_100_nm_grain_W_per_m_K": {"a": 2.9, "b": 2.9, "c": 3.9}, "frequency_below_which_heat_is_carried_in_100_nm_grains_cm-1": {"50%": 74, "90%": 329}, "percent_of_heat_by_the_lowest_three_branches_in_100_nm_grains": 70, "lattice_thermal_diffusivity_mm2_per_s": 1.4, "isochoric_heat_capacity_MJ_per_m3_K": 2.9, "heat_carriers": {"median_free_path_nm": 14, "median_speed_km_per_s": 2.9, "median_lifetime_ps": 4.5, "percent_of_heat_capacity_that_carries_half_the_heat": 1.3}, "frequency_below_which_heat_is_carried_cm-1": {"50%": 66, "90%": 294}, "percent_of_heat_by_frequency_cm-1": {"0 to 50": 30, "50 to 100": 44, "100 to 150": 11, "150 to 200": 4, "200 to 250": 1, "250 to 300": 1, "300 to 350": 3, "350 to 400": 2, "400 to 450": 0, "over 450": 5}, "percent_of_heat_by_branch": {"1": 33, "2": 24, "3": 19, "4": 1, "5": 2, "6": 3, "7 to 36": 18}, "modes_that_carry_the_most_heat": [{"branch": 1, "at": "q = (1/7, 0, 0)", "equivalent_wavevectors": 4, "frequency_cm-1": 12, "speed_km_per_s": 1.8, "lifetime_ps": 150, "percent_of_heat": 3.8}, {"branch": 3, "at": "q = (1/7, 0, 1/7)", "equivalent_wavevectors": 8, "frequency_cm-1": 65, "speed_km_per_s": 6.3, "lifetime_ps": 6.2, "percent_of_heat": 3.6}, {"branch": 3, "at": "q = (1/7, 0, 0)", "equivalent_wavevectors": 4, "frequency_cm-1": 44, "speed_km_per_s": 6.3, "lifetime_ps": 11, "percent_of_heat": 3.4}, {"branch": 3, "at": "q = (1/7, 1/7, 1/7)", "equivalent_wavevectors": 8, "frequency_cm-1": 72, "speed_km_per_s": 5.8, "lifetime_ps": 6.1, "percent_of_heat": 2.6}, {"branch": 1, "at": "q = (1/7, 0, 1/7)", "equivalent_wavevectors": 8, "frequency_cm-1": 26, "speed_km_per_s": 2.6, "lifetime_ps": 24, "percent_of_heat": 2.5}, {"branch": 2, "at": "q = (1/7, 0, 0)", "equivalent_wavevectors": 4, "frequency_cm-1": 20, "speed_km_per_s": 2.9, "lifetime_ps": 36, "percent_of_heat": 2.3}, {"branch": 2, "at": "q = (1/7, 0, 1/7)", "equivalent_wavevectors": 8, "frequency_cm-1": 41, "speed_km_per_s": 4.0, "lifetime_ps": 9.7, "percent_of_heat": 2.2}, {"branch": 3, "at": "q = (1/7, 1/7, 0)", "equivalent_wavevectors": 4, "frequency_cm-1": 51, "speed_km_per_s": 5.2, "lifetime_ps": 11, "percent_of_heat": 2.1}], "heat_capacity_weighted_anharmonic_linewidth_percent_of_frequency": 4.5, "cubic_forces_at_classical_thermal_displacements_percent_of_harmonic": 19, "four_phonon_percent_of_heat_carrying_phonons_scattering": 12, "tunnelling_percent_of_conductivity": 12}, "structure": {"origin_choice": 2, "cell": {"a": 7.06, "c": 6.233}, "sites": [["Er", "4a", 0, 0.75, 0.125], ["V", "4b", 0, 0.25, 0.375], ["O", "16h", 0, 0.0646, 0.1996]], "relaxed_in": "r²SCAN", "starting_structure": "a measured one from the Crystallography Open Database"}, "ground_state": {"method": "r²SCAN", "program": "our DFT code", "energy_above_hull_meV_per_atom": 0, "magnetic_order_without_4f_moments": "none"}, "notes_on_the_results": {"notes": ["The conductivity would be 15% higher without four-phonon scattering, and 1% higher in the relaxation-time approximation.", "Our own correction for the longest sound waves, which phono3py's mesh samples poorly, gives 10% of the conductivity.", "The grains' walls are taken to scatter every phonon. The conductivity in grains includes 0.49 W/(m K) of tunnelling, which was calculated again with the walls' scattering added to the modes' widths. The values by axis within one grain include tunnelling.", "Tunnelling isn't calculated again for the mean values without four-phonon scattering and with one isotope of each element, but is held at 0.49 W/(m K).", "By the fitted force constants, the lowest optical mode at Γ is 94 cm⁻¹, moving the atoms mostly perpendicular to c, with 100% of its kinetic energy on O; and the lowest mode of the waves that double the cell, at the zone-boundary point q = (0, 0, 1), is 54 cm⁻¹, moving the atoms mostly perpendicular to c, with 66% of its kinetic energy on Er, 17% on O and 17% on V. A mode can be low because its atoms are heavy, so these shares needn't show which atom is held most loosely.", "At 600 K its phonons are strongly damped. Heat then also shifts their frequencies, which is left out, and can change the value by a third or more.", "A separate calculation of its harmonic spectrum, by frozen waves, found no imaginary mode at its own wavevectors."]}, "run_times": {"this_property": ["Drawing of randomly displaced supercells: 1 s on 4 vCPUs (Intel Xeon).", "Our DFT code, r²SCAN single point, 42 runs: from 10 s (36 atoms, 2×2×2 k-mesh) to 59 s (60 atoms, 12 k-points) on 4 vCPUs, summing to 18 min.", "Our DFT code, r²SCAN single point, 38 runs: from 7 s (48 atoms, 12 k-points) to 40 s (60 atoms, 6 k-points) on 16 vCPUs, summing to 7.6 min.", "Our DFT code, r²SCAN DFPT permittivity and Born charges with their ground state (12 atoms, 4×4×4 k-mesh): 27 s on 16 vCPUs (AMD EPYC).", "phono3py and FourPhonon, phonon Boltzmann transport with three-phonon scattering and randomly sampled four-phonon processes, after a fit of force constants to given forces (12 atoms, 686 three-phonon q-points): 3.0 min on 16 vCPUs (AMD EPYC).", "Together these used 4.1 vCPU-hours."]}}